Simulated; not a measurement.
{"series": "The Σ79 (10 7 3)[-111] symmetric tilt boundary in bcc crystals", "what_changes": "the crystal", "about": "These values are gathered from the members' own records, and the series may have further members that aren't given here. A pair of members is compared in the methods that have both. The methods disagree on it if two put it in opposite orders, each by more than any stated margin, and it's otherwise too close to tell if one is within that margin. Signs are counted likewise. A percentage is null where the mean size is within the margin. Agreement between methods doesn't show that they're right.", "quantities": [{"quantity": "the boundary's energy, in J/m²", "methods_and_checks": ["DFT at 0 K in the DFT code, on the lowest form that a search with potentials found, but for any that was set aside. r²SCAN relaxed it, and PBEsol and RPBE are single points, scaled to their own bulk volumes. The parted faces keep the boundary's repeat, with no larger reconstruction, and may keep part of the boundary. This sort missed its lab check, of clean boundaries in metals. The median of three of our higher-energy boundaries stood for a polycrystal. The energies were measured hot, and ours are at 0 K. Works of separation are unchecked."], "members": [{"member": "Mo", "r²SCAN": 2.104, "PBEsol": 2.072, "RPBE": 1.891}, {"member": "W", "r²SCAN": 2.726, "PBEsol": 2.632, "RPBE": 2.438}], "agreement": {"margin": 0.02, "all methods": {"on_each_member's_sign": {"agree": 2, "disagree": 0}, "on_each_pair's_order": {"agree": 1, "disagree": 0}}, "PBEsol against r²SCAN": {"on_each_member's_sign": {"agree": 2, "disagree": 0}, "on_each_pair's_order": {"agree": 1, "disagree": 0}, "mean_difference": -0.063, "mean_absolute_difference_as_percent_of_the_mean_size": 2.6, "mean_absolute_difference_in_changes_between_members_as_percent_of_their_mean_size": 10.0}, "RPBE against r²SCAN": {"on_each_member's_sign": {"agree": 2, "disagree": 0}, "on_each_pair's_order": {"agree": 1, "disagree": 0}, "mean_difference": -0.25, "mean_absolute_difference_as_percent_of_the_mean_size": 10.4, "mean_absolute_difference_in_changes_between_members_as_percent_of_their_mean_size": 12.1}}}, {"quantity": "the work of separation, in J/m²", "methods_and_checks": ["DFT at 0 K in the DFT code, on the lowest form that a search with potentials found, but for any that was set aside. r²SCAN relaxed it, and PBEsol and RPBE are single points, scaled to their own bulk volumes. The parted faces keep the boundary's repeat, with no larger reconstruction, and may keep part of the boundary. This sort missed its lab check, of clean boundaries in metals. The median of three of our higher-energy boundaries stood for a polycrystal. The energies were measured hot, and ours are at 0 K. Works of separation are unchecked."], "members": [{"member": "Mo", "r²SCAN": 4.34, "PBEsol": 4.6, "RPBE": 3.72}, {"member": "W", "r²SCAN": 4.85, "PBEsol": 5.03, "RPBE": 4.19}], "agreement": {"margin": 0.04, "all methods": {"on_each_member's_sign": {"agree": 2, "disagree": 0}, "on_each_pair's_order": {"agree": 1, "disagree": 0}}, "PBEsol against r²SCAN": {"on_each_member's_sign": {"agree": 2, "disagree": 0}, "on_each_pair's_order": {"agree": 1, "disagree": 0}, "mean_difference": 0.22, "mean_absolute_difference_as_percent_of_the_mean_size": 4.8, "mean_absolute_difference_in_changes_between_members_as_percent_of_their_mean_size": 15.7}, "RPBE against r²SCAN": {"on_each_member's_sign": {"agree": 2, "disagree": 0}, "on_each_pair's_order": {"agree": 1, "disagree": 0}, "mean_difference": -0.64, "mean_absolute_difference_as_percent_of_the_mean_size": 13.9, "mean_absolute_difference_in_changes_between_members_as_percent_of_their_mean_size": 7.8}}}, {"quantity": "the excess volume, in Å³/Å²", "methods_and_checks": ["DFT at 0 K in the DFT code, on the lowest form that a search with potentials found, but for any that was set aside. r²SCAN relaxed it, and PBEsol and RPBE are single points, scaled to their own bulk volumes. The parted faces keep the boundary's repeat, with no larger reconstruction, and may keep part of the boundary. This sort missed its lab check, of clean boundaries in metals. The median of three of our higher-energy boundaries stood for a polycrystal. The energies were measured hot, and ours are at 0 K. Works of separation are unchecked."], "members": [{"member": "Mo", "r²SCAN": 0.26}, {"member": "W", "r²SCAN": 0.32}]}]}